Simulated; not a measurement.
{"material": "amorphous SiO₂/largely crystalline HfO₂ with an oxide layer of 50% Dy and 50% Ge", "family": "dipole layers between amorphous silica and largely crystalline hafnia", "design": {"dopant": "Ge", "codopant": "Dy", "share": 50}, "added_cations_1e14_per_cm2": {"Dy": 3.63, "Ge": 3.63}, "method": "Learned potentials made this structure. NEP89 quenched the two films, and PET-MAD relaxed them, and then, with every mass set to 25 u, melted the middle of the stack at 5000 K, held it at 3200 K for 4.5 ps, cooled it to 1400 K in 9 ps and then to 100 K, and relaxed it. r²SCAN in our DFT code at 500 eV (PAW, Γ point, dipole correction) then relaxed it for up to 12 steps, towards 0.12 eV/Å. Atoms tagged 0 stayed where the potentials put them, and those tagged 2 moved as one body. The undoped stacks' and crystalline oxides' values were calculated beforehand in our DFT code, with the same PAW files. A threshold shift is the vacuum step of a blank, which is the same stack with a layer of HfO₂, less this stack's. The learned potential is poor for open 4f shells, so it melted Y in place of Dy, and only the DFT relaxation tells the two apart. There Dy is trivalent, with its 4f electrons held in the core, so their levels are left out of the gap.", "check_against_measurements": "This method missed its check: for six elements, differences between mean shifts were 0.32 V off, where 0.25 was allowed and predicting no change gives 0.44. That supports a large change's direction, and not its size. The other quantities are unchecked. Measured with Dy alone, in other stacks: about −0.25 V from a 1 nm cap, of which an unknown share reached the interface (Van Elshocht et al., Journal of Vacuum Science and Technology B 27, 209, 2009). No measured shift was compared for Ge.", "limits": "There is no silicon channel, gate metal or fixed charge, and the layer was put at the interface by hand. The potentials have no explicit long-range electrostatics. PET-MAD's energies favour large dipoles more than r²SCAN's do, so it probably exaggerates differences between layers. The slab's free faces can set its gap. The melt's height is fixed by an assumed volume for each oxide, which the added thickness mostly repeats.", "note": "This is one small glass. Its step scatters from glass to glass by 0.6 to 1.2 V, depending on the layer, so only the mean of many is a prediction. A state's shares are as our DFT code divides it among the atoms, and another division would give other shares.", "caution": "Some of these results are doubtful; see the notes after them.", "zero_of_the_shifts": "The blank only adds HfO₂ to HfO₂, which should shift nothing, yet its vacuum step lies 0.26 ± 0.05 V from that of the stack with no layer, for an unknown cause. So the zero of these shifts is unsure by about that much, and those from the blank were mostly more negative than the measured ones. This layer's mean shift is negative from the blank and positive from the stack with no layer, so the calculation doesn't show which way it moves a threshold.", "threshold_shift_of_all_cells_V": {"mean": -0.188, "standard_error": 0.068, "cells": 127, "mean_from_the_stack_with_no_layer": 0.074}, "r2SCAN": {"vacuum_step_hafnia_less_silica_eV": -1.52, "slab_gap_eV": 4.091, "highest_filled_state_shares": {"Si": 0.0, "O": 0.93, "Hf": 0.0, "Dy": 0.05, "Ge": 0.02}, "lowest_empty_state_shares": {"Si": 0.0, "O": 0.39, "Hf": 0.61, "Dy": 0.0, "Ge": 0.0}, "threshold_shift_V": -0.081, "largest_force_left_eV_per_angstrom": 0.084, "dopants": {"Dy": {"effective_coordination_number": 5.18, "oxygen_bond_angstrom": 2.225, "share_of_its_oxygens_on_Si": 0.22, "share_of_its_oxygens_on_Hf": 0.5}, "Ge": {"effective_coordination_number": 3.92, "oxygen_bond_angstrom": 1.758, "share_of_its_oxygens_on_Si": 0.08, "share_of_its_oxygens_on_Hf": 0.38}}, "Si_O_Si_bridges": 47, "oxygens_on_one_Si": 3, "O_O_bonds": 0}, "structure_from_the_learned_potentials": {"cell_angstrom": [10.5, 10.5, 29.0], "elements": "Si Si Si Si O Si O O O O O O O O Si O Si O O O O Si Si O Si O Si Si O Si O Si O O Si O O Si Si O Si O O O Si O Si O O O O O O O O Si O O O Si O O O O O O Si O O O Si O O O O Hf Hf Hf O O Hf O Hf O Hf O O Hf O O Hf Hf O O Hf Hf O O Hf Hf O O O O Hf O O Hf O Hf O O Hf O O O O O O O Hf O O O O Hf Hf O O O O O Hf Hf O O O O O O O O Hf Hf Dy O O Dy O O O O O Ge O O Ge Ge Ge O O O O Dy O Dy", "tags": "1011010101001010100110011001000000101001000111001101111100101101010111101222222221111221111221211111112211122121212122121112112122111222121222221111111111111111111111", "positions_angstrom": [[5.191, 10.009, 11.638], [0.029, 0.477, 6.134], [3.832, 1.871, 11.34], [1.323, 1.108, 9.775], [0.359, 4.674, 5.495], [9.261, 2.497, 10.943], [9.82, 3.483, 7.517], [8.586, 1.161, 11.545], [0.684, 6.24, 7.705], [6.752, 9.817, 11.816], [0.181, 1.954, 5.483], [3.672, 9.9, 7.786], [9.781, 7.593, 9.934], [10.15, 7.222, 5.506], [4.478, 3.894, 9.432], [7.643, 7.976, 5.584], [10.258, 6.287, 9.062], [6.54, 6.491, 7.382], [8.519, 3.264, 5.214], [4.881, 10.248, 10.062], [7.691, 5.858, 19.933], [5.299, 6.483, 8.394], [2.772, 0.63, 7.185], [4.082, 4.987, 13.424], [8.221, 10.144, 11.214], [7.267, 3.893, 7.436], [9.726, 9.904, 8.655], [3.258, 4.714, 11.978], [4.418, 3.445, 7.886], [9.18, 8.419, 6.011], [9.658, 9.838, 5.335], [4.358, 3.107, 6.315], [4.987, 6.878, 5.303], [2.139, 1.494, 8.413], [0.823, 6.166, 11.74], [1.559, 10.446, 6.343], [4.314, 8.715, 12.143], [0.732, 6.16, 6.075], [6.57, 6.749, 5.794], [5.288, 7.981, 8.977], [3.713, 6.039, 5.966], [9.44, 8.628, 7.63], [3.912, 6.239, 7.57], [4.878, 2.524, 10.251], [4.184, 9.153, 9.104], [3.886, 6.329, 11.474], [8.556, 4.02, 8.391], [9.779, 0.637, 7.579], [4.685, 0.884, 12.337], [9.18, 9.062, 11.926], [2.232, 6.563, 5.573], [0.238, 2.178, 10.327], [5.45, 5.231, 9.442], [7.482, 7.055, 11.402], [8.389, 3.146, 9.732], [8.987, 7.522, 11.412], [7.074, 5.351, 5.143], [8.817, 5.601, 8.714], [9.202, 3.452, 12.243], [9.993, 3.36, 5.906], [0.671, 5.567, 10.225], [2.527, 1.047, 10.859], [3.708, 4.437, 5.618], [0.584, 10.162, 9.536], [3.584, 1.677, 6.226], [1.714, 5.059, 12.563], [7.146, 3.866, 5.812], [3.178, 4.318, 10.323], [2.966, 8.435, 9.898], [8.402, 10.022, 9.594], [3.174, 7.785, 11.368], [5.812, 2.971, 5.582], [0.743, 2.862, 19.789], [0.772, 6.7, 23.804], [7.775, 6.7, 23.797], [4.275, 0.081, 22.326], [6.024, 2.746, 23.427], [7.774, 0.083, 22.328], [6.024, 4.216, 22.034], [9.527, 6.745, 21.841], [9.524, 2.746, 23.433], [9.497, 0.532, 18.084], [6.293, 7.464, 16.432], [7.792, 0.407, 20.173], [0.826, 4.243, 18.334], [6.026, 6.744, 21.841], [9.525, 4.217, 22.043], [6.106, 1.977, 19.682], [2.104, 7.862, 17.792], [4.257, 5.529, 20.202], [7.835, 9.863, 18.15], [7.775, 5.331, 22.324], [7.77, 3.894, 23.854], [0.899, 8.012, 20.014], [0.775, 5.333, 22.329], [7.987, 4.566, 18.169], [4.417, 0.502, 20.276], [2.529, 5.262, 18.195], [2.508, 1.584, 19.663], [9.732, 6.894, 19.787], [4.158, 4.225, 16.036], [2.592, 7.462, 15.044], [2.521, 1.497, 21.844], [2.523, 9.469, 22.043], [9.519, 1.682, 19.743], [0.732, 0.368, 20.205], [8.954, 3.96, 14.861], [0.772, 0.084, 22.33], [6.026, 1.494, 21.844], [5.781, 6.855, 19.766], [2.521, 6.748, 21.846], [6.972, 2.072, 14.136], [4.274, 5.332, 22.325], [0.916, 4.417, 16.153], [4.276, 6.698, 23.799], [6.388, 8.517, 18.835], [9.524, 9.468, 22.038], [4.275, 3.891, 23.852], [1.719, 10.031, 16.198], [6.025, 9.466, 22.037], [4.6, 9.708, 18.697], [3.457, 1.616, 15.211], [7.979, 2.992, 19.793], [0.774, 1.451, 23.804], [1.926, 2.28, 17.646], [4.388, 4.392, 17.972], [2.524, 2.745, 23.43], [9.813, 5.599, 18.274], [7.773, 9.142, 23.854], [0.771, 9.143, 23.855], [4.126, 2.832, 19.375], [0.874, 5.497, 20.188], [2.506, 6.823, 19.636], [2.523, 7.996, 23.431], [4.275, 9.14, 23.853], [0.775, 3.894, 23.857], [6.221, 3.525, 18.152], [7.775, 1.451, 23.803], [9.496, 3.201, 17.513], [4.274, 1.449, 23.798], [2.524, 4.218, 22.04], [9.524, 1.497, 21.847], [6.025, 7.994, 23.427], [9.523, 7.995, 23.427], [2.574, 5.374, 15.004], [6.072, 0.612, 18.207], [1.677, 7.562, 11.906], [4.949, 2.926, 14.25], [0.479, 1.773, 15.312], [5.17, 6.266, 17.917], [9.167, 8.446, 18.732], [7.481, 5.898, 16.872], [4.473, 8.872, 16.774], [2.791, 8.572, 16.314], [5.856, 7.207, 14.628], [4.098, 8.127, 19.882], [7.951, 3.36, 13.528], [2.038, 1.335, 16.097], [10.16, 3.222, 15.821], [6.644, 4.446, 13.162], [7.493, 9.025, 16.438], [9.883, 6.509, 12.356], [2.757, 10.474, 18.502], [5.908, 6.405, 12.715], [3.421, 3.027, 12.398], [0.682, 9.534, 18.42]]}, "structure_after_r2SCAN": {"cell_angstrom": [10.5, 10.5, 29.0], "elements": "Si Si Si Si O Si O O O O O O O O Si O Si O O O O Si Si O Si O Si Si O Si O Si O O Si O O Si Si O Si O O O Si O Si O O O O O O O O Si O O O Si O O O O O O Si O O O Si O O O O Hf Hf Hf O O Hf O Hf O Hf O O Hf O O Hf Hf O O Hf Hf O O Hf Hf O O O O Hf O O Hf O Hf O O Hf O O O O O O O Hf O O O O Hf Hf O O O O O Hf Hf O O O O O O O O Hf Hf Dy O O Dy O O O O O Ge O O Ge Ge Ge O O O O Dy O Dy", "tags": "1011010101001010100110011001000000101001000111001101111100101101010111101222222221111221111221211111112211122121212122121112112122111222121222221111111111111111111111", "positions_angstrom": [[5.233, 10.075, 11.614], [0.029, 0.477, 6.134], [3.862, 1.948, 11.375], [1.342, 1.132, 9.787], [0.359, 4.674, 5.495], [9.315, 2.547, 10.936], [9.82, 3.483, 7.517], [8.655, 1.212, 11.553], [0.684, 6.24, 7.705], [6.792, 9.881, 11.825], [0.181, 1.954, 5.483], [3.672, 9.9, 7.786], [9.849, 7.632, 9.902], [10.15, 7.222, 5.506], [4.497, 3.909, 9.423], [7.643, 7.976, 5.584], [10.269, 6.284, 9.062], [6.54, 6.491, 7.382], [8.519, 3.264, 5.214], [4.94, 10.281, 10.032], [8.208, 6.431, 19.754], [5.299, 6.483, 8.394], [2.772, 0.63, 7.185], [4.249, 5.158, 13.34], [8.265, 10.199, 11.224], [7.267, 3.893, 7.436], [9.726, 9.904, 8.655], [3.325, 4.807, 11.952], [4.418, 3.445, 7.886], [9.18, 8.419, 6.011], [9.658, 9.838, 5.335], [4.358, 3.107, 6.315], [4.987, 6.878, 5.303], [2.139, 1.494, 8.413], [0.868, 6.205, 11.743], [1.559, 10.446, 6.343], [4.359, 8.77, 12.113], [0.732, 6.16, 6.075], [6.57, 6.749, 5.794], [5.277, 7.979, 8.984], [3.713, 6.039, 5.966], [9.44, 8.628, 7.63], [3.912, 6.239, 7.57], [4.909, 2.559, 10.26], [4.213, 9.183, 9.103], [3.915, 6.408, 11.386], [8.556, 4.02, 8.391], [9.779, 0.637, 7.579], [4.72, 0.932, 12.326], [9.223, 9.108, 11.924], [2.232, 6.563, 5.573], [0.27, 2.23, 10.286], [5.482, 5.232, 9.432], [7.547, 7.132, 11.275], [8.396, 3.166, 9.745], [9.051, 7.581, 11.372], [7.074, 5.351, 5.143], [8.817, 5.601, 8.714], [9.365, 3.548, 12.2], [9.993, 3.36, 5.906], [0.69, 5.587, 10.234], [2.543, 1.136, 10.89], [3.708, 4.437, 5.618], [0.58, 10.194, 9.552], [3.584, 1.677, 6.226], [1.804, 5.144, 12.566], [7.146, 3.866, 5.812], [3.205, 4.355, 10.314], [2.966, 8.534, 9.903], [8.412, 10.044, 9.603], [3.194, 7.855, 11.351], [5.812, 2.971, 5.582], [1.261, 3.429, 19.666], [1.306, 7.285, 23.61], [8.309, 7.284, 23.602], [4.809, 0.666, 22.132], [6.558, 3.33, 23.232], [8.308, 0.668, 22.134], [6.558, 4.801, 21.84], [10.06, 7.329, 21.647], [10.057, 3.33, 23.239], [10.011, 1.056, 17.876], [6.77, 7.965, 16.228], [8.312, 0.972, 19.967], [1.324, 4.769, 18.18], [6.559, 7.328, 21.647], [10.059, 4.801, 21.848], [6.641, 2.503, 19.498], [2.622, 8.374, 17.642], [4.775, 6.089, 19.995], [8.343, 10.401, 17.882], [8.309, 5.916, 22.129], [8.304, 4.478, 23.66], [1.41, 8.561, 19.84], [1.309, 5.918, 22.135], [8.481, 5.124, 18.023], [4.95, 1.044, 20.073], [3.024, 5.784, 17.938], [3.004, 2.124, 19.481], [10.248, 7.449, 19.595], [4.623, 4.604, 15.948], [3.076, 7.897, 14.902], [3.055, 2.081, 21.65], [3.057, 10.054, 21.848], [10.024, 2.246, 19.526], [1.247, 0.924, 20.005], [9.226, 4.234, 14.845], [1.306, 0.668, 22.135], [6.56, 2.078, 21.649], [6.296, 7.439, 19.57], [3.054, 7.332, 21.651], [7.228, 2.327, 14.138], [4.808, 5.916, 22.131], [1.276, 4.874, 15.984], [4.81, 7.283, 23.605], [6.907, 9.073, 18.618], [10.057, 10.052, 21.843], [4.809, 4.475, 23.658], [2.096, 10.436, 16.061], [6.559, 10.05, 21.843], [5.114, 10.264, 18.482], [3.875, 1.905, 15.203], [8.481, 3.552, 19.665], [1.308, 2.035, 23.61], [2.308, 2.764, 17.505], [4.914, 4.922, 17.856], [3.058, 3.33, 23.235], [10.319, 6.119, 18.111], [8.307, 9.726, 23.66], [1.305, 9.728, 23.66], [4.614, 3.377, 19.208], [1.414, 6.058, 19.988], [3.024, 7.371, 19.435], [3.057, 8.58, 23.236], [4.809, 9.725, 23.659], [1.308, 4.478, 23.662], [6.738, 4.057, 18.006], [8.308, 2.035, 23.609], [9.977, 3.68, 17.459], [4.807, 2.033, 23.604], [3.058, 4.802, 21.846], [10.058, 2.081, 21.653], [6.558, 8.578, 23.232], [10.057, 8.579, 23.233], [3.018, 5.798, 15.042], [6.598, 1.156, 17.997], [1.709, 7.617, 11.913], [5.239, 3.215, 14.205], [0.878, 2.19, 15.211], [5.674, 6.814, 17.733], [9.665, 8.986, 18.542], [7.985, 6.437, 16.712], [4.949, 9.388, 16.578], [3.268, 9.05, 16.134], [6.182, 7.542, 14.494], [4.621, 8.689, 19.684], [8.195, 3.619, 13.535], [2.412, 1.734, 16.017], [10.556, 3.626, 15.73], [6.897, 4.728, 13.184], [7.978, 9.536, 16.196], [9.919, 6.564, 12.334], [3.272, 11.034, 18.283], [6.007, 6.597, 12.642], [3.549, 3.147, 12.421], [1.181, 10.06, 18.258]]}, "notes_on_the_results": {"known_limit": "Where our DFT code holds a lanthanide's 4f shell in the core, it uses pslibrary's PAW files with an added f projector. That projector was set by agreement with VASP, so a repeat in VASP isn't wholly independent. "}, "run_times": ["melt and quench of 2 cells with the learned potential PET-MAD, 64 runs (166 atoms): 1,964 to 5,375 s each on 4 vCPUs (AMD EPYC, Intel Xeon).", "r²SCAN relaxation in our DFT code, 128 runs (166 atoms): 105 to 1,311 s each on 16 vCPUs (AMD EPYC, Intel Xeon).", "HSE06 single point in our DFT code, 4 runs (166 atoms): 472 to 553 s each on 16 vCPUs (AMD EPYC)."]}